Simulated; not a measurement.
{"formula": "Ca2MgTeO6", "space_group": "C2/m", "property": "phonon spectrum", "method": {"name": "harmonic phonons by finite displacements in r²SCAN", "program": "Our DFT code for the forces and phonopy 4.13 for the interpolation, with our own scripts for the force constants and sums", "known_error": "In our tests of r²SCAN, 11 of 136 crystals with a measured structure had an imaginary mode, and in 7 crystals whose lowest mode was at 20i to 73i cm⁻¹, VASP's lay within 9 cm⁻¹ of it."}, "notes": ["The force constants are from frozen waves at 6 distinct wavevectors, on a superlattice that is at least 10 Å across.", "The LO–TO splitting is from Born charges and ε∞ found by perturbation theory in our DFT code with r²SCAN.", "The optical frequencies at Γ are without the shift of the longitudinal modes.", "The zone's boundary is listed only where a wave doubles the cell.", "The dispersion's lines are in the reciprocal axes of the conventional cell, and run from Γ up to the wave that doubles the primitive cell. A point with * is interpolated, which is least sure for the lowest branches, and can make a real mode imaginary. At ζ = 0 the longitudinal modes have their shift for that direction.", "A negative frequency is an imaginary one.", "Wavevectors q are in the reciprocal axes of the conventional cell.", "The values leave out spin–orbit coupling.", "The remaining notes are on the crystal's structure and ground state.", "The gap in r²SCAN is typically 20 to 30% too narrow, by our tests."], "caution": "Some of these results are doubtful; see the notes after them.", "structure": {"cell": {"a": 9.478, "b": 5.489, "c": 5.502, "beta": 125.11}, "sites": [["Ca", "4i", 0.249, 0, 0.7338], ["Mg", "2a", 0, 0, 0], ["Te", "2d", 0, 0.5, 0.5], ["O", "4i", 0.2618, 0, 0.1683], ["O", "8j", 0.0517, 0.2562, 0.3126]], "relaxed_in": "r²SCAN", "starting_structure": "a calculated one, made by putting other elements into a structure from the Materials Project or the Crystallography Open Database and relaxing it with the learned potential PET-OMat"}, "values": {"has_imaginary_modes": true, "most_imaginary_frequency_cm-1": -123, "most_imaginary_at": "q = (1, 0, 0)", "highest_frequency_cm-1": 794, "optical_frequencies_at_gamma_cm-1": [84, 109, 121, 198, 204, 208, 225, 240, 265, 293, 306, 308, 335, 339, 375, 387, 396, 425, 430, 446, 474, 605, 613, 671, 682, 712, 765], "highest_longitudinal_frequency_at_gamma_cm-1": 794, "frequencies_at_zone_boundary_cm-1": {"q = (1, 0, 0)": [-123, 98, 122, 147, 169, 169, 170, 187, 211, 214, 224, 265, 280, 321, 327, 340, 361, 369, 371, 434, 445, 475, 489, 515, 612, 677, 685, 714, 715, 764], "q = (1, 0, 1/2)": [36, 114, 126, 133, 134, 143, 152, 184, 221, 228, 232, 242, 280, 326, 344, 350, 358, 364, 383, 406, 417, 450, 507, 523, 644, 648, 655, 656, 771, 781], "q = (0, 0, 1/2)": [61, 81, 107, 127, 153, 156, 166, 177, 207, 213, 224, 267, 301, 311, 325, 346, 355, 376, 388, 411, 421, 422, 511, 524, 648, 653, 657, 663, 769, 777], "q = (1/2, 1/2, 0)": [80, 85, 107, 137, 161, 185, 200, 202, 202, 221, 241, 295, 297, 314, 338, 342, 344, 356, 403, 410, 433, 455, 473, 490, 635, 653, 672, 673, 763, 777], "q = (1/2, 1/2, 1/2)": [102, 117, 138, 151, 165, 168, 182, 190, 194, 205, 264, 279, 294, 298, 305, 323, 353, 380, 388, 409, 449, 456, 482, 522, 612, 674, 698, 706, 743, 748]}, "dispersion_cm-1": {"(ζ, 0, 0)": {"ζ = 0": [0, 0, 0, 84, 109, 121, 204, 208, 225, 237, 240, 265, 293, 306, 335, 339, 353, 375, 387, 420, 430, 446, 474, 506, 605, 613, 682, 708, 764, 765], "ζ = 1/2*": [-99, 78, 101, 123, 132, 164, 180, 192, 194, 230, 241, 267, 302, 315, 328, 343, 343, 372, 381, 425, 438, 463, 480, 512, 611, 637, 683, 706, 745, 767], "ζ = 1": [-123, 98, 122, 147, 169, 169, 170, 187, 211, 214, 224, 265, 280, 321, 327, 340, 361, 369, 371, 434, 445, 475, 489, 515, 612, 677, 685, 714, 715, 764]}, "(0, ζ, 0)": {"ζ = 0": [0, 0, 0, 84, 109, 198, 199, 204, 208, 225, 240, 269, 293, 307, 308, 339, 375, 380, 396, 425, 430, 446, 470, 474, 605, 613, 671, 712, 765, 780], "ζ = 1/2*": [79, 98, 137, 142, 150, 170, 178, 190, 218, 228, 243, 295, 303, 304, 339, 341, 351, 358, 380, 420, 433, 454, 476, 493, 624, 667, 674, 678, 759, 775], "ζ = 1": [-123, 98, 122, 147, 169, 169, 170, 187, 211, 214, 224, 265, 280, 321, 327, 340, 361, 369, 371, 434, 445, 475, 489, 515, 612, 677, 685, 714, 715, 764]}, "(0, 0, ζ)": {"ζ = 0": [0, 0, 0, 84, 109, 121, 204, 205, 208, 225, 257, 265, 293, 306, 315, 335, 356, 375, 387, 418, 430, 446, 474, 526, 605, 613, 682, 694, 765, 782], "ζ = 1/4*": [36, 68, 91, 126, 126, 144, 182, 191, 205, 212, 215, 270, 301, 314, 320, 345, 357, 372, 384, 414, 428, 438, 489, 528, 622, 626, 674, 686, 767, 780], "ζ = 1/2": [61, 81, 107, 127, 153, 156, 166, 177, 207, 213, 224, 267, 301, 311, 325, 346, 355, 376, 388, 411, 421, 422, 511, 524, 648, 653, 657, 663, 769, 777]}}, "density_of_states": {"bin_width_cm-1": 40, "percent_of_modes": [0, 2, 6, 9, 10, 9, 4, 8, 9, 8, 7, 4, 5, 1, 0, 4, 6, 3, 2, 4], "percent_imaginary": 0.7}, "mean_frequency_cm-1": null, "zero_point_energy_meV_per_atom": null, "vibrational_entropy_J_per_K_mol_atoms": null, "isochoric_heat_capacity_J_per_K_mol_atoms": null}, "ground_state": {"method": "r²SCAN", "program": "our DFT code", "energy_above_hull_meV_per_atom": 19, "magnetic_order": "none"}, "notes_on_the_results": {"notes": ["There are imaginary modes at 1 of the 6 wavevectors that were calculated. The lowest calculated mode is 123i cm⁻¹ at the zone-boundary point q = (1, 0, 0). It has 63% of its kinetic energy on O and 37% on Ca. O moves furthest. So the crystal would distort at 0 K, unless zero-point motion prevents it. Heat can make such a structure stable, which harmonic phonons can't show.", "The sums over the modes don't count as values, since they need every mode to be real. With every imaginary mode, which is 0.7% of all, taken as a real one of the same size, the sums over the zone give a mean frequency of 363 cm⁻¹, a zero-point energy of 67.5 meV per atom, and at 298 K an entropy of 19.0 and a heat capacity of 19.0 J/(K·mol of atoms). The lowest gap in the spectrum runs from 546 to 605 cm⁻¹.", "The remaining notes are on the crystal's structure and ground state.", "The crystal lies 19 meV per atom above another structure of this formula, one from Alexandria in space group P2_1/c."]}, "run_times": {"this_property": ["Our DFT code, r²SCAN single point, 85 runs: from 8 s (10 atoms, 128 k-points) to 20 s (20 atoms, 64 k-points) on 4 vCPUs (AMD EPYC), summing to 23 min.", "Our DFT code, r²SCAN DFPT permittivity and Born charges with their ground state (10 atoms, 72 k-points, further k-points of its own for the field's response): 10 s on 16 vCPUs (Intel Xeon).", "phonopy, phonon spectrum and thermal properties from given force constants (10 atoms): 6 s on 4 vCPUs (AMD EPYC).", "phonopy, phonon density of states from given force constants (10 atoms): 4 s on 4 vCPUs (AMD EPYC).", "phonopy, phonon dispersion from given force constants (10 atoms): 2 s on 4 vCPUs (AMD EPYC).", "Together these used 95 vCPU-minutes."]}}